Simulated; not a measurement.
{"formula": "Zr4Ir2In5", "space_group": "P2/m", "property": "electric field gradients and quadrupole couplings", "method": {"name": "r²SCAN", "program": "dft", "known_error": "These runs use's own PAW data, which differ from the ground state's."}, "notes": ["The gradients are for atoms at rest. Vzz is the tensor's principal value of largest size. A coupling is the size of eQVzz/h, for the isotope's tabulated quadrupole moment Q (Stone, IAEA, INDC(NDS)-0833, 2021). A site's number counts its element's sites in the structure's order.", "Spin–orbit coupling is left out, which can move the gradients at and beside Ir and In. In our tests it moved some heavy elements' by next to nothing, and Bi's in Bi₂Se₃ by over half."], "structure": {"cell": {"a": 7.574, "b": 3.312, "c": 9.373, "beta": 94.11}, "sites": [["Zr", "2m", 0.2862, 0, 0.5626], ["Zr", "2m", 0.3151, 0, 0.1451], ["Ir", "2n", 0.4199, 0.5, 0.3606], ["In", "1b", 0, 0.5, 0], ["In", "2n", 0.0372, 0.5, 0.3268], ["In", "2n", 0.3387, 0.5, 0.859]], "relaxed_in": "r²SCAN", "starting_structure": "a calculated one, made by putting other elements into a structure from the Materials Project or the Crystallography Open Database and relaxing it with the learned potential PET-OMat"}, "values": {"sites": {"Zr1": {"Vzz_1e21_V_per_m2": 4.56, "asymmetry": 0.7, "isotope": "91Zr", "quadrupole_coupling_size_MHz": 19.4, "highest_NQR_line_MHz": 5.39}, "Zr2": {"Vzz_1e21_V_per_m2": 7.19, "asymmetry": 0.68, "isotope": "91Zr", "quadrupole_coupling_size_MHz": 30.6, "highest_NQR_line_MHz": 8.53}, "Ir": {"Vzz_1e21_V_per_m2": 32.5, "asymmetry": 0.43, "Vzz_axis": "along b", "isotope": "191Ir", "quadrupole_coupling_size_MHz": 641, "highest_NQR_line_MHz": 330}, "In1": {"Vzz_1e21_V_per_m2": -16.8, "asymmetry": 0.56, "isotope": "115In", "quadrupole_coupling_size_MHz": 313, "highest_NQR_line_MHz": 50.8}, "In2": {"Vzz_1e21_V_per_m2": -12.4, "asymmetry": 0.33, "isotope": "115In", "quadrupole_coupling_size_MHz": 232, "highest_NQR_line_MHz": 38.4}, "In3": {"Vzz_1e21_V_per_m2": -10.6, "asymmetry": 0.24, "isotope": "115In", "quadrupole_coupling_size_MHz": 199, "highest_NQR_line_MHz": 32.9}}}, "ground_state": {"method": "r²SCAN", "program": "dft", "energy_above_hull_meV_per_atom": 31, "magnetic_order": "none"}, "notes_on_the_results": {"notes": ["By Löwdin's projections in the DFT code, Ir's d orbitals hold 7.97 electrons, and dxy + dx²−y² − (dxz + dyz)/2 − dz² is +0.03, with z along the axis of Vzz. These counts move charge from anions to cations, so they compare only between sites with like neighbours, and to about 0.03 electron. A positive imbalance makes Vzz more positive, but uneven p orbitals, which aren't counted, often outweigh it.", "The gradient at Ir is less sure than the known error says.", "At Zr1, Zr2, In1, In2 and In3, a coarser mesh of k-points may change the gradient by up to a quarter, or by 0.04 × 10²¹ V/m² where it is small."]}, "run_times": {"this_property": ["r²SCAN single point with electric field gradients (11 atoms, 780 k-points): 1.7 min on 4 vCPUs (Intel Xeon).", "r²SCAN single point with electric field gradients on a coarser k-mesh as a check (11 atoms, 360 k-points): 30 s on 4 vCPUs (Intel Xeon).", "r²SCAN single point (11 atoms, 360 k-points): 12 s on 16 vCPUs (AMD EPYC).", "Together these used 12 vCPU-minutes."]}}